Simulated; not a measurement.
{"formula": "ZrAgAl", "space_group": "Cmcm", "property": "orbital make-up of the electronic states", "method": {"name": "r²SCAN, with Löwdin's projections of the states", "program": "our DFT code", "known_error": "In our tests on 61 crystals, our DFT code and VASP agreed within 0.05 eV on a centre and 1 point on a share nine times in ten, but another choice of orbitals often changes a share by 10 to 60% of itself, and typically moves a centre by 0.1 eV, or by 0.3 for an early metal's d and 0.7 for a metal's p."}, "notes": ["Our DFT code projects the states on free atoms' orbitals, made orthogonal by Löwdin's method, and our own script averages over energy, so counts and shares are approximate.", "A shell's centre is the mean energy of the middle 80% of its filled states, over all its element's atoms, and its marks are the means around their 10% and 90% points. Its count includes its share of the bonds, so a formally empty shell has one too.", "Energies are from the Fermi level, and states are counted down to −12 eV, or −17 for Zr 4d and Al 3p. A shell may have gaps between its marks, so its centre is a mean and needn't be a level. Weight in a distant band can pull a mark far out, and the centre too.", "Densities of states are of both spins, and are converged to about 5%, except beside narrow peaks and in dips. Those at the Fermi level are averaged over about 0.1 eV, so beside a steep edge they take in its tail.", "The rest of the states lies in shells that aren't named, such as most elements' outer s, or in no orbital, as between the atoms. Most metals' empty p shells aren't projected on, so their neighbours' counts and shares take in part of that weight."], "caution": "The crystal's structure or ground state is in some doubt; see the notes after the results.", "structure": {"cell": {"a": 3.153, "b": 16.118, "c": 4.35}, "sites": [["Zr", "4c", 0, 0.1111, 0.25], ["Ag", "4c", 0, 0.2904, 0.25], ["Al", "4c", 0, 0.4562, 0.25]], "relaxed_in": "r²SCAN", "starting_structure": "a calculated one from the Alexandria database"}, "values": {"filled_shells": {"Zr 4d": {"electrons_per_atom": 3.2, "centre_eV": -2.15, "lower_mark_eV": -5.6, "upper_mark_eV": -0.4}, "Ag 4d": {"electrons_per_atom": 9.7, "centre_eV": -5.21, "lower_mark_eV": -6.0, "upper_mark_eV": -4.1}, "Al 3p": {"electrons_per_atom": 2.3, "centre_eV": -3.26, "lower_mark_eV": -6.7, "upper_mark_eV": -1.1}}, "states_at_the_fermi_level_per_eV_per_atom": 0.44, "mean_states_per_eV_per_atom_in_ranges_from_the_fermi_level": {"−1.5 to 0 eV": 0.51, "−0.3 to 0 eV": 0.45, "0 to 0.3 eV": 0.42, "0 to 1.5 eV": 0.69}, "shares_at_the_fermi_level_percent": {"Zr 4d": 69, "Al 3p": 10, "Ag 4d": 4, "the rest": 18}, "states_at_the_fermi_level_per_eV_per_atom_of_its_element": {"Zr 4d": 0.91, "Ag 4d": 0.046, "Al 3p": 0.13}}, "ground_state": {"method": "r²SCAN", "program": "our DFT code", "energy_above_hull_meV_per_atom": 61, "magnetic_order": "none"}, "notes_on_the_results": {"notes": ["Within 1.5 eV of the Fermi level the density of states, per eV and atom and averaged over about 0.1 eV, is highest (1.16) at +1.15 eV. Within 1.5 eV of the Fermi level it is lowest (0.31) at −0.50 eV.", "The remaining notes are on the crystal's structure and ground state.", "Another structure of this formula, one built by analogy with a form of ZrCuAl, in space group Imma, lies 30 meV per atom below the crystal."]}, "run_times": {"this_property": ["Our DFT code, r²SCAN single point with density of states (6 atoms, 968 k-points, 6,615-point k-mesh for the density of states): 31 s on 16 vCPUs (Intel Xeon)."]}}